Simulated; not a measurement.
{"formula": "Ce3Ru4Al12", "space_group": "P6_3/mmc", "property": "magnetic moments under pressure", "method": {"name": "r²SCAN, from cells of slightly less and more volume with the shape and atoms relaxed, at 0 K", "program": "dft", "known_error": "In our tests of r²SCAN on three strongly magnetic metals, the net moment's fall with pressure was within 12% of the measured one in two of them, but three times too small in YFe₂, and in 29 crystals whose d ln m/d ln V was 1 or more, another meta-GGA found no magnetic order in half, and typically differed by a factor of two in the rest."}, "notes": ["The remaining notes are on the crystal's structure and ground state.", "r²SCAN leaves the 4f electron of trivalent Ce at the Fermi level, which can make an insulator a metal. A partly filled 4f shell has several states in r²SCAN, and a calculation can end in one that is up to 0.1 eV per atom above the lowest.", "r²SCAN can give a metal moments that are too large, or that the real one lacks, and can choose the wrong order."], "structure": {"cell": {"a": 8.858, "c": 9.534}, "sites": [["Ce", "6h", 0.1935, 0.387, 0.25], ["Ru", "2a", 0, 0, 0], ["Ru", "6g", 0.5, 0, 0], ["Al", "2b", 0, 0, 0.25], ["Al", "4f", "1/3", "2/3", 0.0028], ["Al", "6h", 0.5618, 0.1236, 0.25], ["Al", "12k", 0.162, 0.324, 0.5777]], "relaxed_in": "r²SCAN", "starting_structure": "a measured one from the Crystallography Open Database"}, "values": {"log_moment_slope_with_log_volume": 3.53, "hydrostatic_bulk_modulus_GPa": 120}, "ground_state": {"method": "r²SCAN", "program": "dft", "energy_above_hull_meV_per_atom": 0, "magnetic_order": "antiferromagnetic"}, "notes_on_the_results": {"notes": ["With 2% less and more volume (steps of 0.02 in ln V), and the shape and atoms relaxed, in the same magnetic order, the pressure changes by +2.50 and −2.29 GPa, which is a bulk modulus of 120 GPa. Each 1% of volume changes a by 0.30% and c by 0.40%.", "The integral of the spin density's size, which is 0.15 μB per atom, changes by −7.43% when squeezed and by +6.68% when stretched, so d ln m/d ln V is 3.53."]}, "run_times": {"this_property": ["r²SCAN relaxation in a fixed cell, 3 runs (38 atoms, 6×6×6 k-mesh, spin-polarised): from 11 min (1 step) to 17 min (3 steps) on 16 vCPUs (AMD EPYC), summing to 45 min.", "r²SCAN relaxation in a fixed cell, 2 runs (38 atoms, 6×6×6 k-mesh, spin-polarised, 5 steps): 38 to 45 min each on 32 vCPUs (AMD EPYC).", "r²SCAN relaxation in a fixed cell, with its SCF unconverged, 2 runs (38 atoms, 6×6×6 k-mesh, spin-polarised): 12 to 15 min each on 16 vCPUs (AMD EPYC).", "Together these used 64 vCPU-hours."]}}